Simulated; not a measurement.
{"formula": "Ti2FeNi", "space_group": "P4/mmm", "property": "a calculation that gave no result", "of": {"calculation": "the spins' linear response", "settings": {"transition": "Curie", "functional": "r2SCAN"}}, "method": {"name": "the spins' linear response, for the crystal as relaxed in r²SCAN", "program": "dft"}, "notes": ["The remaining notes are on the crystal's structure and ground state.", "r²SCAN puts the magnetic metals Cr, Fe and Co too low in energy beside many of their compounds, so one that has been made can seem unstable, most of all where that element is among its competing phases.", "r²SCAN can give a metal moments that are too large, or that the real one lacks, and can choose the wrong order."], "structure": {"cell": {"a": 4.191, "c": 3.036}, "sites": [["Ti", "2e", 0, 0.5, 0.5], ["Fe", "1a", 0, 0, 0], ["Ni", "1c", 0.5, 0.5, 0]], "relaxed_in": "r²SCAN", "starting_structure": "a calculated one from the Alexandria database"}, "ground_state": {"method": "r²SCAN", "program": "dft", "energy_above_hull_meV_per_atom": 36, "magnetic_order": "ferrimagnetic"}, "notes_on_the_results": {"notes": ["The calculation in r²SCAN gave no ordering temperature. The response couldn't be completed, as happens where a moment dies on the finer mesh or the state is unstable, so there are no values."]}, "run_times": {"this_calculation": ["r²SCAN single point (4 atoms, 300 k-points, spin-polarised, light settings): 11 s on 4 vCPUs (Intel Xeon).", "r²SCAN single point with exchange couplings, stopped by an error (4 atoms, 1,728 k-points, spin-polarised): 78 s on 16 vCPUs (AMD EPYC).", "Together these used 22 vCPU-minutes."]}}